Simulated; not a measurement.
{"formula": "V3OF5", "space_group": "C2/m", "property": "magnetic ground state among collinear orders", "method": {"name": "r²SCAN+U (U = 1 eV on V)", "program": "dft", "known_error": "On oxides and halides with a U in our tests, it told rightly whether a magnet has a net moment or is an antiferromagnet in 158 of 184, missed measured ordered moments by 0.3 μB on average, and gave an order to 10 of 11 that really have none. Its competing phases and elements may have used one too. Put on one zero, their energies agreed within 0.13 meV per atom in nine of ten, but about one magnetic run in fifty ended in another state."}, "notes": ["The moments are spins alone, and a site's is that within a sphere whose radius is about 0.4 of its atom's shortest bond.", "A label such as V1 counts that element's sites, in the structure's order.", "In our tests on five chlorides and bromides, the gap in r²SCAN with a U was up to 1.5 eV too narrow. We have tested no fluoride, whose gap may be several eV too narrow."], "caution": "Some of these results are doubtful; see the notes after them.", "structure": {"cell": {"a": 9.179, "b": 6.804, "c": 7.313, "beta": 110.74}, "sites": [["V", "2a", 0, 0, 0], ["V", "2c", 0, 0, 0.5], ["V", "4i", 0.3153, 0, 0.3382], ["V", "4i", 0.3353, 0, 0.8309], ["O", "4i", 0.0964, 0, 0.2937], ["F", "4g", 0, 0.3013, 0], ["F", "4i", 0.2324, 0, 0.0368], ["F", "4i", 0.4457, 0, 0.6336], ["F", "8j", 0.1681, 0.1999, 0.663]], "relaxed_in": "r²SCAN+U (U = 1 eV on V)", "starting_structure": "a calculated one from the Alexandria database"}, "values": {"magnetic_order": "antiferromagnetic", "kind_of_order_is_decided_in_this_method": true, "net_moment_μB_per_formula_unit": 0.0, "site_moments_μB": {"V1": [1.93, -1.93], "V2": [1.94, -1.94], "V3": [1.9, -1.9], "V4": [2.23, -2.23], "O": [0.14, -0.14]}, "list_of_orders": [{"order": "the ground state's order (spins opposed in none of the V1–V3 pairs at 3.09 Å, all of the V4–V4 pairs at 3.18 Å, all of the V2–V4 pairs at 3.19 Å, all of the V1–V4 pairs at 3.70 Å, half at 3.74 Å, all of the V3–V4 pairs at 3.77 Å, half of the V2–V3 pairs at 3.79 Å and none of the V3–V4 pairs at 3.82 Å)", "energy_meV_per_magnetic_atom": -4.5}, {"order": "spins opposed in none of the V1–V3 pairs at 3.09 Å, none of the V4–V4 pairs at 3.18 Å, all of the V2–V4 pairs at 3.19 Å, all of the V1–V4 pairs at 3.70 Å, none at 3.74 Å, all of the V3–V4 pairs at 3.77 Å, all of the V2–V3 pairs at 3.79 Å and all of the V3–V4 pairs at 3.82 Å", "energy_meV_per_magnetic_atom": -2.7}, {"order": "spins opposed in none of the V1–V3 pairs at 3.09 Å, all of the V4–V4 pairs at 3.18 Å, half of the V2–V4 pairs at 3.19 Å, half of the V1–V4 pairs at 3.70 Å, half at 3.74 Å, half of the V3–V4 pairs at 3.77 Å, none of the V2–V3 pairs at 3.79 Å and half of the V3–V4 pairs at 3.82 Å", "energy_meV_per_magnetic_atom": -2.4}, {"order": "parallel spins", "energy_meV_per_magnetic_atom": 0}, {"order": "spins opposed in all of the V1–V3 pairs at 3.09 Å, all of the V4–V4 pairs at 3.18 Å, all of the V2–V4 pairs at 3.19 Å, none of the V1–V4 pairs at 3.70 Å, half at 3.74 Å, all of the V3–V4 pairs at 3.77 Å, half of the V2–V3 pairs at 3.79 Å and none of the V3–V4 pairs at 3.82 Å", "energy_meV_per_magnetic_atom": 58}]}, "ground_state": {"method": "r²SCAN+U", "program": "dft", "energy_above_hull_meV_per_atom": 31}, "notes_on_the_results": {"notes": ["By their coarse meshes of k-points, the list's energies can be several meV off.", "Spins are parallel out to 3.07 Å, and opposed in all of the V4–V4 pairs at 3.16 Å and in all of the V2–V4 pairs at 3.17 Å.", "This is the lowest state found from 38 collinear starts. The list's distances and energies, per V, are from rougher runs with fewer k-points, on the structure relaxed from parallel spins. With the two compared states relaxed and with the full k-points, this state lies 5.8 meV per V below parallel spins. The list leaves out further states, from −0.2 up.", "The electrons with a U may settle in several states, and this is the lowest that a search found in this cell."]}}